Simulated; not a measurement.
{"formula": "RbKUF6", "space_group": "P-31c", "property": "magnetic ground state among collinear orders", "method": {"name": "r²SCAN+U (U = 1 eV on uranium)", "program": "dft", "known_error": "On oxides and halides of Ce and uranium we have tested it on only two measured magnets, which are too few to give its error."}, "notes": ["The moments are spins alone, and a site's is that within a sphere whose radius is about 0.4 of its atom's shortest bond.", "The values with spin–orbit coupling rest on a further run, with no atom moved and the spins started along c. All the others leave it out. A small change in an actinide's spin doesn't show that the coupling matters little.", "The moments on uranium are the spins alone, without the orbital moment, which opposes the spin and is usually as large or larger. The real moments on uranium, and their order, may be quite different, or they may vanish.", "In our tests on UO₂, CeO₂ and CeF₃, the gap in r²SCAN+U was about 1 to 3 eV too narrow (against the measured gaps in Chen and Kaltsoyannis, J. Phys. Chem. C 126, 11426, 2022; Lukens et al., Chemical Science, 2023; and Itoh et al., Journal of Luminescence, 2009).", "With spin–orbit coupling a gap in r²SCAN+U is usually too narrow, so it needn't be nearer the real one than the gap without."], "caution": "Some of these results are doubtful; see the notes after them.", "structure": {"cell": {"a": 6.678, "c": 10.262}, "sites": [["Rb", "2b", 0, 0, 0], ["K", "2c", "1/3", "2/3", 0.25], ["U", "2d", "2/3", "1/3", 0.25], ["F", "12i", 0.0514, 0.3906, 0.6379]], "relaxed_in": "r²SCAN+U (U = 1 eV on uranium)", "starting_structure": "a calculated one from the Alexandria database"}, "values": {"magnetic_order": "ferromagnetic", "kind_of_order_is_decided_in_this_method": false, "net_moment_μB_per_formula_unit": 2.0, "magnetisation_T": 0.12, "site_moments_μB": {"U": 1.66}, "with_spin_orbit": {"sizes_of_spin_moments_μB": {"U": 1.56}, "net_spin_moment_μB_per_formula_unit": 1.89}, "without_it_on_the_same_k_points": {"sizes_of_spin_moments_μB": {"U": 1.66}, "net_spin_moment_μB_per_formula_unit": 2.0}, "list_of_orders": [{"order": "spins opposed in half of the U–U pairs at 6.39 Å, all at 6.42 Å and half at 6.65 Å", "energy_meV_per_magnetic_atom": -0.3}, {"order": "spins opposed in half of the U–U pairs at 6.39 Å, half at 6.42 Å and none at 6.65 Å", "energy_meV_per_magnetic_atom": -0.3}, {"order": "spins opposed in none of the U–U pairs at 6.39 Å, half at 6.42 Å and half at 6.65 Å", "energy_meV_per_magnetic_atom": -0.3}, {"order": "spins opposed in half of the U–U pairs at 6.39 Å, half at 6.42 Å and all at 6.65 Å", "energy_meV_per_magnetic_atom": -0.3}, {"order": "spins opposed in all of the U–U pairs at 6.39 Å, half at 6.42 Å and half at 6.65 Å", "energy_meV_per_magnetic_atom": -0.3}, {"order": "parallel spins", "energy_meV_per_magnetic_atom": 0}]}, "ground_state": {"method": "r²SCAN+U", "program": "dft", "energy_above_hull_meV_per_atom": 93}, "notes_on_the_results": {"notes": ["By their coarse meshes of k-points, the list's energies can be several meV off.", "The lowest orders that were compared lie within 1 meV per magnetic atom of each other, so in this method the crystal would order only below about 10 K, if at all, unless other pairs of spins couple more strongly.", "The magnetic order is undecided, since the lowest states are too close to rank with confidence. One of them has opposed spins and no net moment, and the values are for another.", "This is the lowest state found from 11 collinear starts. The list's distances and energies, per U, are from rougher runs with fewer k-points, on the structure relaxed from parallel spins. The differences below zero are too small for those runs to tell, and the lowest had no final run. The list leaves out further states, from −0.3 up.", "An order of the f orbitals strains the crystal by up to 0.9% and shifts atoms by up to 0.03 Å, which is averaged out in the structure that is given.", "The electrons with a U may settle in several states, and this is the lowest that a search found in this cell. The orbitals with a U have less symmetry than the starting structure, and the atoms were free to follow. A run that starts from free atoms' orbitals, with high parallel spins, ends instead in a metal. That lies 66 meV per atom above the lowest state that a search of the orbitals finds, with both on a starting guess that a learned potential had relaxed and DFT hadn't."]}}